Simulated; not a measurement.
{"formula": "K2WCl2F4", "space_group": "C2/m", "property": "refractive index and optical absorption", "method": {"name": "r²SCAN+U by independent particles, moved to HSE06's gap, without excitons, local fields, phonons or spin–orbit coupling", "program": "dft", "known_error": "We have no test on magnets, and in our tests on 54 other crystals with direct gaps over 1.2 eV, it missed the refractive index measured below the gap by 3% on average."}, "notes": ["In a magnet one shift for all transitions is crude, and those within an ion's own shell, which colour many such crystals, are missing. If p, d or f levels of W form a band edge, spin–orbit coupling mixes them, which can brighten a weak or forbidden transition, though not one that parity forbids, and can shrink the spread between polarisations.", "Spin–orbit coupling, which is left out, may change the gap and this spectrum.", "The onsets share the error of HSE06's gap. In our one test on a magnet of a 4d or 5d metal HSE06's gap was about 2 eV wider than the measured one, and in 44 magnetic insulators of 3d metals it missed by 0.7 eV on average.", "The remaining notes are on the crystal's structure and ground state.", "The gap in r²SCAN+U may be too narrow, but a U on Mo or W can also open a gap in a crystal that is really a metal.", "The magnetic orders were compared without spin–orbit coupling, which is strong on W, and can change which is lowest.", "r²SCAN+U can choose the wrong magnetic order, or give one to a crystal that really has none."], "caution": "The crystal's structure or ground state is in some doubt; see the notes after the results.", "structure": {"cell": {"a": 11.896, "b": 5.975, "c": 5.042, "beta": 93.68}, "sites": [["K", "4i", 0.362, 0, 0.3477], ["W", "2a", 0, 0, 0], ["Cl", "4i", 0.1869, 0, 0.8222], ["F", "8j", 0.0493, 0.2371, 0.2472]], "relaxed_in": "r²SCAN+U (U = 3 eV on W)", "starting_structure": "a calculated one from the Alexandria database"}, "values": {"refractive_index_at_long_wavelengths": 1.64, "electronic_permittivity": 2.7, "refractive_index_at_589_nm": 1.67, "refractive_index_at_589_nm_by_polarisation": {"at 25° from c": 1.61, "along b": 1.63, "at 22° from a": 1.76}, "birefringence_at_long_wavelengths": 0.131, "birefringence_at_589_nm": 0.144, "abbe_number": null, "onset_of_direct_absorption_at_1_per_μm_eV": 3.94, "onset_above_band_gap_eV": 1.44, "onset_of_direct_absorption_at_10_per_μm_eV": 5.95, "direct_absorption_at_589_nm_per_μm": 0, "efficiency_of_an_ideal_solar_cell_0.5_μm_thick_by_direct_absorption_percent": 0.8}, "ground_state": {"method": "r²SCAN+U", "program": "dft", "energy_above_hull_meV_per_atom": 0, "magnetic_order": "antiferromagnetic", "kind_of_order_is_decided_in_this_method": false}, "notes_on_the_results": {"notes": ["Every transition is moved down by 0.19 eV, which makes the least direct gap 2.49 eV, as in HSE06. That is also its band gap.", "The transition across r²SCAN+U's least direct gap is forbidden or nearly so: its Kane energy 2|p|²/m is under 0.01 eV. No transition at that point up to 3.0 eV higher has a mean Kane energy of 1 eV.", "Direct absorption that is under 1 per μm, but can still matter in a thick piece, begins at the least direct gap of 2.49 eV.", "Some polarisation reaches 1 per μm at 2.66 eV, and each has done so by 3.96 eV. But they don't all reach it at once until 5.95 eV.", "Up to 9 eV, the mean ε₂, smoothed by 0.1 eV, has peaks of 1.2 at 6.1 eV, 2.1 at 6.6 eV, 4.8 at 7.2 eV and 4.3 at 7.7 eV.", "The mean index rises by 0.0208 from 656 to 486 nm, for an Abbe number of 32.1, which doesn't count, since the crystal absorbs at or near those wavelengths.", "Sunlight (AM1.5G) offers 6.3 mA/cm² above the band gap of 2.49 eV, of which a film 500 nm thick on a mirror, with no reflection at its front, absorbs 0.4. With only the radiative loss of a perfect absorber with that gap, a film's efficiency would be 0.8%.", "The remaining notes are on the crystal's structure and ground state.", "The lowest calculated mixture of competing phases rests on the fitted energy of W, with which that metal's compounds are usually off by 0.1 eV for each of its atoms, and seldom by over 0.3. Alloys and other metal-rich compounds of W are left out in r²SCAN+U, and one of them might lower the mixture.", "The magnetic order is undecided, since the lowest states are too close to rank with confidence.", "The gap depends on the order: in r²SCAN+U and on the same k-points, another state, with a net moment of 2.0 μB per formula unit, has a gap that is 0.14 eV narrower."]}, "run_times": {"this_property": ["HSE06 single point with band energies, 2 runs (18 atoms, 24 k-points, bands at 4 k-points, spin-polarised): 22 to 31 s each on 16 vCPUs (AMD EPYC).", "PBEsol+U single point, 2 runs (18 atoms, 8 k-points, spin-polarised): 11 to 13 s each on 4 vCPUs (Intel Xeon).", "PBEsol+U search for the lowest filling of the orbitals (18 atoms, 8 k-points, spin-polarised, light settings): 24 s on 4 vCPUs (AMD EPYC).", "r²SCAN+U single point with independent-particle optics (18 atoms, 120 k-points, 60-point k-mesh for the optics, 153 bands, k·p interpolation between the k-points, spin-polarised): 31 s on 16 vCPUs (AMD EPYC).", "r²SCAN+U single point with independent-particle optics (18 atoms, 120 k-points, 1 k-point for the optics, 43 empty bands, spin-polarised): 58 s on 16 vCPUs (Intel Xeon).", "Together these used 41 vCPU-minutes."]}}